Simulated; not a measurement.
{"formula": "Ba2Cd2O2TeSe", "space_group": "P3m1", "property": "band gap", "method": {"name": "HSE06, without phonons or spin–orbit coupling, but for the values that name the coupling", "program": "dft", "known_error": "In our tests on 150 semiconductors to which it gave 1 to 4 eV, HSE06 missed the measured gap by 0.3 eV on average, and was up to about 1 eV too narrow in ionic ones."}, "notes": ["The change that spin–orbit coupling makes to the gap is from HSE06 made self-consistent with it.", "In our tests on 16 gaps under 4 eV, HSE06 with the coupling was 0.2 eV narrower than measured on average, and it can be 1 eV narrower in an ionic crystal."], "structure": {"cell": {"a": 4.367, "c": 12.776}, "sites": [["Ba", "1a", 0, 0, 0], ["Ba", "1b", "1/3", "2/3", 0.4806], ["Cd", "1c", "2/3", "1/3", 0.2657], ["Cd", "1c", "2/3", "1/3", 0.7859], ["O", "1c", "2/3", "1/3", 0.4317], ["O", "1c", "2/3", "1/3", 0.9519], ["Te", "1a", 0, 0, 0.6909], ["Se", "1b", "1/3", "2/3", 0.1919]], "relaxed_in": "r²SCAN+rVV10", "starting_structure": "a calculated one from the Open Quantum Materials Database"}, "values": {"band_gap_eV": 1.77, "gap_type": "direct", "valence_top_at": "Γ", "conduction_bottom_at": "Γ", "least_direct_gap_eV": 1.77, "band_gap_with_spin_orbit_eV": 1.47, "least_direct_gap_with_spin_orbit_eV": 1.47}, "ground_state": {"method": "r²SCAN+rVV10", "program": "dft", "energy_above_hull_meV_per_atom": 4, "band_gap_eV": 1.32, "band_gap_with_spin_orbit_eV": 1.06, "magnetic_order": "none"}, "run_times": {"this_property": ["HSE06 single point, 2 runs (8 atoms): 9 s (36 k-points) and 13 s (72 k-points) on 16 vCPUs (AMD EPYC).", "HSE06+SOC single point (8 atoms, 36 k-points): 49 s on 16 vCPUs (AMD EPYC).", "Together these used 19 vCPU-minutes."]}}